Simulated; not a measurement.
{"title": "Te in place of Si, by its depth in Si(111)-2×2 with adatoms", "sort": "surface segregation", "process": "epitaxy on Si from the vapour, or its doping, pretreatment or contamination", "equation": "Te (deep) + Si (shallow) → Te (shallow) + Si (deep)", "surface": "Si(111)-2×2 with adatoms: one adatom over a second-layer atom (the T4 site) and one rest atom in each 2×2 unit, as a model of the clean face's larger reconstruction. It is clean.", "series": [{"series": "surface segregation, as the dopant changes (crystal: Si; face: (111)-2×2 with adatoms; cover: none)", "what_changes": "the dopant", "here": "Te"}, {"series": "surface segregation, as the face changes (dopant: Te; crystal: Si; cover: none)", "what_changes": "the face", "here": "(111)-2×2 with adatoms"}, {"series": "surface segregation, as the crystal changes (dopant: Te; face: (111)-2×2 with adatoms; cover: none)", "what_changes": "the crystal", "here": "Si"}], "method": {"slab": "The slab has 10 atomic layers, and was built at the bulk's r²SCAN+rVV10 lattice constants. Its lowest two layers are held, as is the underside's ending of H. The top's reconstruction and cover were chosen, and weren't tested against others. The dopant was relaxed from the lattice's sites, and from those with four neighbours in the lattice also with one bond stretched. No other form, such as an interstitial, was searched for. For this record DFT relaxed all but the 36 held atoms of the slab's 135 (Si₁₂₂H₁₂Te), in a periodic cell of 13.31 by 13.31 Å at 60° (1.54 nm²) that is 30 Å high.", "dft": "Plane-wave PAW DFT in our DFT code, with a cutoff of 510 eV (around which the plane waves fade out), a 2×2 mesh of k-points shifted from Γ by 0.5 and 0.5 of a step, Gaussian smearing of 0.02 eV and a dipole correction. Structures were converged on r²SCAN+rVV10's own forces, to 0.03 eV/Å unless a doubt says otherwise, by our optimiser, in which a learned potential only chooses the next point. Each energy is then a single point with a search for lower electronic states, magnetic ones included. The values in HSE06-D3(BJ), rev-vdW-DF2 and RPBE are such single points on r²SCAN+rVV10's structures, and not those methods' own minima or saddles. RPBE has no dispersion term, so can put a state that dispersion binds, as it does a large adsorbed molecule, far too high.", "search": "Each slab was relaxed by DFT from the built lattice, with no search for rebuilt forms, so a lower form may exist."}, "known_errors": ["This sort of step missed our check against measurements. Against 6 measured segregation enthalpies on Si(001) and Ge(001), r²SCAN+rVV10 was off by 0.29 eV on average (53% of their mean size), and too low in 4. On the same structures the error was 0.30 eV (53%) in HSE06-D3(BJ), 0.26 eV (47%) in rev-vdW-DF2, 0.28 eV (51%) in RPBE. Of 9 differences over 0.3 eV between those cases, r²SCAN+rVV10 had the right sign in 8, and was off by 0.39 eV (72%) on average. The references are all one laboratory's, from growth that may not have reached equilibrium, and no compound was checked.", "On our structures, mostly of non-metals, VASP's single points repeated 133 of r²SCAN+rVV10's barriers to 0.008 eV on average (1% of their mean size), and 159 reaction energies to 0.012 eV (1%). A finer k-mesh moved such values by under 0.01 eV on average (under 1%), and by 0.17 eV at most.", "Segregation energies can depend more on the k-mesh than that average, where the dopant gives a carrier. A dopant can also give its carrier to the surface's own states, and its energy then needn't have levelled off by the deep reference's layer.", "Energies are electronic ones, extrapolated to no smearing, with no zero-point, thermal or entropy terms and no spin–orbit coupling. They hold for this slab and coverage, and the slab's size wasn't varied for this case."], "doubts": ["Some of these results are doubtful; see the notes after them."], "values": [{"quantity": "segregation energy to an adatom's place", "definition": "The neutral slab's energy with the Te atom there, less that with it in the sixth atomic layer, so it's negative where the shallower site is favoured. There is one Te atom to 154 Å² of the face, so neither state is the dilute bulk's. Where a layer has several such sites, the lowest counts.", "eV": {"r²SCAN+rVV10": -2.99, "HSE06-D3(BJ)": -2.94, "rev-vdW-DF2": -2.85, "RPBE": -2.93}, "agreement": "The slab's 3 methods with dispersion agree on the sign, and span 0.14 eV, or 5% of r²SCAN+rVV10's value. RPBE, without dispersion, has the same sign as r²SCAN+rVV10."}, {"quantity": "segregation energy to the top atomic layer (a site that bears an adatom)", "definition": "As for the value before, at this site.", "eV": {"r²SCAN+rVV10": -1.99, "HSE06-D3(BJ)": -2.02, "rev-vdW-DF2": -1.94, "RPBE": -1.96}, "agreement": "The slab's 3 methods with dispersion agree on the sign, and span 0.08 eV, or 4% of r²SCAN+rVV10's value. RPBE, without dispersion, has the same sign as r²SCAN+rVV10."}, {"quantity": "segregation energy to the top atomic layer (a threefold site)", "definition": "As for the value before, at this site.", "eV": {"r²SCAN+rVV10": -2.49, "HSE06-D3(BJ)": -2.35, "rev-vdW-DF2": -2.23, "RPBE": -2.34}, "agreement": "The slab's 3 methods with dispersion agree on the sign, and span 0.26 eV, or 10% of r²SCAN+rVV10's value. RPBE, without dispersion, has the same sign as r²SCAN+rVV10."}, {"quantity": "segregation energy to the second atomic layer", "definition": "As for the value before, at this site.", "eV": {"r²SCAN+rVV10": -1.06, "HSE06-D3(BJ)": -1.11, "rev-vdW-DF2": -0.94, "RPBE": -1.02}, "agreement": "The slab's 3 methods with dispersion agree on the sign, and span 0.17 eV, or 16% of r²SCAN+rVV10's value. RPBE, without dispersion, has the same sign as r²SCAN+rVV10."}, {"quantity": "segregation energy to the third atomic layer", "definition": "As for the value before, at this site.", "eV": {"r²SCAN+rVV10": -0.72, "HSE06-D3(BJ)": -0.69, "rev-vdW-DF2": -0.58, "RPBE": -0.69}, "agreement": "The slab's 3 methods with dispersion agree on the sign, and span 0.14 eV, or 19% of r²SCAN+rVV10's value. RPBE, without dispersion, has the same sign as r²SCAN+rVV10."}], "notes": ["HSE06-D3(BJ)'s values are less sure, since the program warned of the state “Te in the top atomic layer (a threefold site)”, the state “Te in the second atomic layer”, the state “Te in the third atomic layer” and the state “Te in the sixth atomic layer” (dispersion reference change, gap may close)."], "states": {"about": "All of these are r²SCAN+rVV10's, unless a key names another method. An atom's number is its place in the cell, and a bonded neighbour is any atom within about 1.3 times the sum of the covalent radii, which at a saddle can be a mere contact. Bader's charges are left out where their basins were doubtful, and on a slab with covalent bonds between like atoms, where their signs can mislead. Löwdin's are on another scale, and are too positive by the electrons that their orbitals miss, as their mean shows. Atoms' moments are Hirshfeld's. A slab's gap and edges are those of the whole thin slab at its k-points, surface states and underside included, so they aren't the material's own. Those points omit Γ, so they can overstate even the slab's gap, and serve only to compare states. The dipole is the whole cell's, and is positive where its positive end is on top.", "each": [{"state": "Te in an adatom's place", "formula": "Si₁₂₂H₁₂Te", "forms_relaxed_by_dft": 1, "bonded_neighbours_Å": {"Te134": "Si4 2.79, Si2 2.79, Si6 2.79, Si16 3.04"}, "loewdin_charges_e": {"Te134": 0.16, "mean of all atoms": 0.04}, "gap_eV": {"r²SCAN+rVV10": 0.79, "HSE06-D3(BJ)": 1.11}, "band_edges_from_the_vacuum_eV": {"r²SCAN+rVV10": {"highest_filled": -5.07, "lowest_empty": -4.27}, "HSE06-D3(BJ)": {"highest_filled": -5.21, "lowest_empty": -4.1}}, "dipole_e_Å": -0.14, "positions_Å": "Si2 8.96 0.14 20.62; Si4 12.04 1.92 20.62; Si6 8.96 3.70 20.62; Si16 9.99 1.92 19.47; Te134 9.99 1.92 22.51"}, {"state": "Te in the top atomic layer (a site that bears an adatom)", "formula": "Si₁₂₂H₁₂Te", "forms_relaxed_by_dft": 2, "bonded_neighbours_Å": {"Te6": "Si20 2.67, Si17 2.67, Si16 2.71, Si134 3.10"}, "loewdin_charges_e": {"Te6": 0.26, "mean of all atoms": 0.04}, "gap_eV": {"r²SCAN+rVV10": 0.48, "HSE06-D3(BJ)": 0.79}, "band_edges_from_the_vacuum_eV": {"r²SCAN+rVV10": {"highest_filled": -4.91, "lowest_empty": -4.43}, "HSE06-D3(BJ)": {"highest_filled": -5.04, "lowest_empty": -4.25}}, "dipole_e_Å": -0.27, "positions_Å": "Te6 8.86 3.87 21.06; Si16 10.06 1.80 19.77; Si17 6.38 3.73 20.09; Si20 10.23 5.95 20.09; Si134 10.24 1.49 22.47"}, {"state": "Te in the top atomic layer (a threefold site)", "formula": "Si₁₂₂H₁₂Te", "forms_relaxed_by_dft": 1, "bonded_neighbours_Å": {"Te3": "Si14 2.59, Si15 2.59, Si17 2.59"}, "loewdin_charges_e": {"Te3": 0.29, "mean of all atoms": 0.04}, "moments_muB": {"cell": 2.0, "Si134": 0.26, "Si133": 0.25, "Si135": 0.22}, "gap_eV": {"r²SCAN+rVV10": 0.12, "HSE06-D3(BJ)": 0.15}, "band_edges_from_the_vacuum_eV": {"r²SCAN+rVV10": {"highest_filled": -4.63, "lowest_empty": -4.51}, "HSE06-D3(BJ)": {"highest_filled": -4.66, "lowest_empty": -4.5}}, "dipole_e_Å": -0.23, "positions_Å": "Te3 5.55 1.92 21.24; Si14 6.72 -0.10 20.11; Si15 3.22 1.92 20.11; Si17 6.72 3.94 20.11"}, {"state": "Te in the second atomic layer", "formula": "Si₁₂₂H₁₂Te", "forms_relaxed_by_dft": 4, "bonded_neighbours_Å": {"Te17": "Si3 2.64, Si29 2.66, Si7 2.68, Si6 2.68"}, "loewdin_charges_e": {"Te17": 0.45, "mean of all atoms": 0.04}, "moments_muB": {"cell": 0.0, "Si134": -0.38, "Si135": 0.37}, "gap_eV": {"r²SCAN+rVV10": 0.4, "HSE06-D3(BJ)": 0.7}, "band_edges_from_the_vacuum_eV": {"r²SCAN+rVV10": {"highest_filled": -4.86, "lowest_empty": -4.46}, "HSE06-D3(BJ)": {"highest_filled": -4.99, "lowest_empty": -4.29}}, "dipole_e_Å": -0.34, "positions_Å": "Si3 5.44 1.73 21.42; Si6 9.22 3.70 20.86; Si7 5.24 5.99 20.86; Te17 6.62 3.78 20.24; Si29 6.66 3.85 17.58"}, {"state": "Te in the third atomic layer", "formula": "Si₁₂₂H₁₂Te", "forms_relaxed_by_dft": 4, "bonded_neighbours_Å": {"Te29": "Si43 2.60, Si40 2.61, Si41 2.61, Si17 2.90"}, "loewdin_charges_e": {"Te29": 0.37, "mean of all atoms": 0.04}, "moments_muB": {"cell": 0.0, "Si134": 0.34, "Si135": -0.34, "Si4": 0.11, "Si10": -0.11}, "gap_eV": {"r²SCAN+rVV10": 0.32, "HSE06-D3(BJ)": 0.58}, "band_edges_from_the_vacuum_eV": {"r²SCAN+rVV10": {"highest_filled": -4.83, "lowest_empty": -4.51}, "HSE06-D3(BJ)": {"highest_filled": -4.94, "lowest_empty": -4.36}}, "dipole_e_Å": -0.52, "positions_Å": "Si17 6.58 3.71 20.74; Te29 6.67 3.86 17.85; Si40 7.79 1.75 16.80; Si41 4.28 3.78 16.80; Si43 7.88 5.95 16.89"}, {"state": "Te in the sixth atomic layer", "formula": "Si₁₂₂H₁₂Te", "forms_relaxed_by_dft": 4, "bonded_neighbours_Å": {"Te63": "Si75 2.55, Si52 2.59, Si53 2.59, Si49 3.11"}, "loewdin_charges_e": {"Te63": 0.31, "mean of all atoms": 0.04}, "gap_eV": {"r²SCAN+rVV10": 0.55, "HSE06-D3(BJ)": 0.77}, "band_edges_from_the_vacuum_eV": {"r²SCAN+rVV10": {"highest_filled": -5.07, "lowest_empty": -4.53}, "HSE06-D3(BJ)": {"highest_filled": -5.13, "lowest_empty": -4.36}}, "dipole_e_Å": -0.66, "positions_Å": "Si49 4.04 -0.69 14.98; Si52 7.89 1.93 14.62; Si53 4.38 3.96 14.62; Te63 5.47 1.78 13.74; Si75 5.57 1.96 11.19"}]}, "notes_on_the_results": {"doubts": ["As DFT relaxed the state “Te in the sixth atomic layer”, Si35–Si49 formed.", "The slab is bonded otherwise in the state “Te in an adatom's place” than in “Te in the sixth atomic layer” (Si35–Si49 parted), so the energy between them includes that rebuilding.", "The slab is bonded otherwise in the state “Te in the top atomic layer (a site that bears an adatom)” than in “Te in the sixth atomic layer” (Si35–Si49 parted), so the energy between them includes that rebuilding.", "The slab is bonded otherwise in the state “Te in the top atomic layer (a threefold site)” than in “Te in the sixth atomic layer” (Si35–Si49 parted), so the energy between them includes that rebuilding.", "The slab is bonded otherwise in the state “Te in the second atomic layer” than in “Te in the sixth atomic layer” (Si35–Si49 parted), so the energy between them includes that rebuilding.", "The slab is bonded otherwise in the state “Te in the third atomic layer” than in “Te in the sixth atomic layer” (Si35–Si49 parted), so the energy between them includes that rebuilding."]}, "run_times": ["r²SCAN+rVV10 relaxation in our DFT code, with the learned potential PET-MAD choosing the steps, 24 runs (135 atoms): 120 to 1,619 s each on 16 vCPUs (AMD EPYC, Intel Xeon).", "r²SCAN+rVV10 single point in our DFT code, with a search for lower electronic states, 24 runs (135 atoms): 207 to 1,713 s each on 16 vCPUs (AMD EPYC, AMD EPYC 9755, Intel Xeon, Intel Xeon 6975P-C).", "rev-vdW-DF2 single point in our DFT code, with a search for lower electronic states, 6 runs (135 atoms): 146 to 426 s each on 16 vCPUs (AMD EPYC, Intel Xeon).", "RPBE single point in our DFT code, with a search for lower electronic states, 6 runs (135 atoms): 116 to 335 s each on 16 vCPUs (AMD EPYC, Intel Xeon).", "HSE06-D3(BJ) single point in our DFT code, with a search for lower electronic states, 6 runs (135 atoms): 22 to 35 s each on one H100."]}